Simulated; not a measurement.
{"formula": "Ra4CaCu2O6(CO3)", "space_group": "Amm2", "property": "spin–orbit splittings at the band edges", "method": {"name": "r²SCAN with spin–orbit coupling", "program": "dft", "known_error": "In our tests on 11 semiconductors with no atom heavier than tellurium, r²SCAN's split-off energies were typically 5% under the measured ones (in Carrier and Wei, arXiv:cond-mat/0403409), while its gaps are usually too narrow, and its spin splittings have had only one test against measurement (Sakano et al., arXiv:1205.3005)."}, "notes": ["The bands, and so the gap, were made self-consistent with spin–orbit coupling, with no atom moved.", "Coordinates of k are in the reciprocal axes of the conventional cell.", "The remaining notes are on the crystal's structure and ground state.", "Nearly all the compounds of Ra from which the hull is built are copies of like elements' compounds, so a missing competing phase is likelier than usual."], "caution": "Some of these results are doubtful; see the notes after them.", "structure": {"cell": {"a": 8.304, "b": 8.18, "c": 8.409}, "sites": [["Ra", "8f", 0.2376, 0.2471, 0], ["Ca", "2a", 0, 0, 0.2545], ["Cu", "2a", 0, 0, 0.7506], ["Cu", "2b", 0.5, 0, 0.2647], ["C", "2b", 0.5, 0, 0.7803], ["O", "2a", 0, 0, 0.5305], ["O", "2a", 0, 0, 0.9729], ["O", "2b", 0.5, 0, 0.9343], ["O", "4c", 0.2826, 0, 0.2617], ["O", "4c", 0.3644, 0, 0.7061], ["O", "4d", 0, 0.2241, 0.7508]], "relaxed_in": "r²SCAN", "starting_structure": "a guess, made by putting other elements into another crystal's structure, with its cell estimated from like compounds, by learned potentials and a fit to DFT's volumes"}, "values": {"r²SCAN_gap_without_the_coupling_eV": 0.45, "r²SCAN_gap_with_the_coupling_eV": 0.43, "valence_top_at": "zone-boundary point k = (0.5, 0, 0)", "conduction_bottom_at": "near k = (0.48, 0, 1)", "valence_spin_splitting_meV": 0, "valence_spin_splitting_coefficient_α_eV_Å": "under 0.05", "conduction_spin_splitting_meV": 0, "conduction_spin_splitting_coefficient_α_eV_Å": "under 0.05"}, "ground_state": {"method": "r²SCAN", "program": "dft", "energy_above_hull_meV_per_atom": 0, "magnetic_order": "none"}, "notes_on_the_results": {"notes": ["Without the coupling, neither edge is a threefold level that lies clear of the other bands, so no split-off energy is given.", "Spins at the valence edge: the band's two branches lie within 1 meV of each other. Near the zone-boundary point k = (0.5, 0, 0) they have no splitting that is linear in k, or one with a coefficient under 0.05 eV Å. The fit gives about 0.024, which is too small to be resolved here.", "Spins at the conduction edge: the band's two branches lie within 1 meV of each other. Near the zone-boundary point k = (0.5, 0, 1) they have no splitting that is linear in k, or one with a coefficient under 0.05 eV Å. The fit gives about 0.005, which is too small to be resolved here.", "The remaining notes are on the crystal's structure and ground state.", "In r²SCAN, a gap as narrow as this crystal's is often half the real one, or less."]}, "run_times": {"this_property": ["r²SCAN+SOC single point with band energies (17 atoms, 72 k-points, with a search for the band edges over many further k-points): 9.9 min on 16 vCPUs (Intel Xeon)."]}}